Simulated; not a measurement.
{"formula": "Tl5AgBr2Cl4", "space_group": "Amm2", "property": "orbital make-up of the electronic states", "method": {"name": "r²SCAN+rVV10, with Löwdin's projections of the states", "program": "our DFT code", "known_error": "In our tests on 61 crystals, our DFT code and VASP agreed within 0.05 eV on a centre and 1 point on a share nine times in ten, but another choice of orbitals often changes a share by 10 to 60% of itself, and typically moves a centre by 0.1 eV, or by 0.3 for an early metal's d and 0.7 for a metal's p."}, "notes": ["Our DFT code projects the states on free atoms' orbitals, made orthogonal by Löwdin's method, and our own script averages over energy, so counts and shares are approximate.", "A shell's centre is the mean energy of the middle 80% of its filled states, over all its element's atoms, and its marks are the means around their 10% and 90% points. Its count includes its share of the bonds, so a formally empty shell has one too.", "The shares of the highest filled and the lowest empty state are means over any states that are degenerate with them. Those within 0.3 eV can differ, since a flatter band nearby can outweigh that state.", "The rest of the states lies in shells that aren't named, such as most elements' outer s, or in no orbital, as between the atoms. Most metals' empty p shells aren't projected on, so their neighbours' counts and shares take in part of that weight.", "These states are calculated without spin–orbit coupling, which would split Br 4p and Tl 6p.", "The remaining notes are on the crystal's structure and ground state.", "r²SCAN+rVV10 puts Cu's and Ag's filled d levels too high, so such a compound's gap is typically 1 to 2 eV too narrow, and can close.", "With spin–orbit coupling a gap in r²SCAN+rVV10 is usually too narrow, so it needn't be nearer the real one than the gap without."], "caution": "The crystal's structure or ground state is in some doubt; see the notes after the results.", "structure": {"cell": {"a": 9.825, "b": 10.135, "c": 7.909}, "sites": [["Tl", "2a", 0, 0, 0], ["Tl", "8f", 0.2661, 0.2035, 0.4218], ["Ag", "2b", 0.5, 0, 0.9146], ["Br", "4d", 0, 0.2044, 0.6889], ["Cl", "4c", 0.2955, 0, 0.1136], ["Cl", "4e", 0.5, 0.189, 0.6959]], "relaxed_in": "r²SCAN+rVV10", "starting_structure": "a calculated one from the Alexandria database"}, "values": {"filled_shells": {"Tl 6s": {"electrons_per_atom": 1.9, "centre_eV": -4.0, "lower_mark_eV": -5.5, "upper_mark_eV": -0.9}, "Tl 6p": {"electrons_per_atom": 0.8, "centre_eV": null, "lower_mark_eV": null, "upper_mark_eV": -1.5}, "Ag 4d": {"electrons_per_atom": 9.9, "centre_eV": -2.2, "lower_mark_eV": -3.7, "upper_mark_eV": -0.8}, "Br 4p": {"electrons_per_atom": 5.4, "centre_eV": -1.8, "lower_mark_eV": -3.6, "upper_mark_eV": -0.8}, "Cl 3p": {"electrons_per_atom": 5.5, "centre_eV": -2.62, "lower_mark_eV": -4.5, "upper_mark_eV": -0.9}}, "shares_within_0.3_eV_of_the_valence_band_top_percent": {"Br 4p": 38, "Tl 6s": 31, "Cl 3p": 23, "Ag 4d": 5, "Tl 6p": 2, "the rest": 1}, "shares_within_0.3_eV_of_the_conduction_band_bottom_percent": {"Tl 6p": 81, "Cl 3p": 4, "Br 4p": 3, "Tl 6s": 2, "the rest": 10}, "shares_of_the_highest_filled_state_percent": {"Br 4p": 39, "Tl 6s": 35, "Cl 3p": 21, "Ag 4d": 4, "Tl 6p": 1, "the rest": 1}, "shares_of_the_lowest_empty_state_percent": {"Tl 6p": 83, "Cl 3p": 3, "Tl 6s": 2, "Br 4p": 1, "the rest": 11}}, "ground_state": {"method": "r²SCAN+rVV10", "program": "our DFT code", "energy_above_hull_meV_per_atom": 90, "magnetic_order": "none"}, "notes_on_the_results": {"notes": ["Part of Tl 6p lies far down, among the s bands, which pull its lower mark down to −14.7 eV, and can pull its centre too, which comes out at −4.70 eV, so neither is given as a value.", "Energies are from the valence-band top, and states are counted down to −12 eV, or −17 for Tl 6s, Tl 6p, Br 4p and Cl 3p. A shell may have gaps between its marks, so its centre is a mean and needn't be a level. Weight in a distant band can pull a mark far out, and the centre too.", "The remaining notes are on the crystal's structure and ground state.", "The crystal's relaxation moved far from the starting structure."]}, "run_times": {"this_property": ["Our DFT code, r²SCAN+rVV10 single point with density of states (12 atoms, 48 k-points, 486-point k-mesh for the density of states): 59 s on 16 vCPUs (Intel Xeon)."]}}